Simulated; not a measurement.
{"formula": "Cu2In2Sn", "space_group": "C2/c", "property": "Mössbauer parameters", "of": {"nucleus": "119Sn"}, "method": {"name": "r²SCAN", "program": "dft", "known_error": "In our tests its isomer shifts missed 27 measured ones by 0.12 mm/s on average, and its splittings were typically a quarter off, and too large for tin(II)."}, "notes": ["The parameters are for atoms at rest. Velocities are for the γ ray of 23.87 keV. The splitting has the sign of eQVzz, for the excited level's tabulated quadrupole moment Q of −132 mb (Stone, IAEA, INDC(NDS)-0833, 2021).", "The isomer shift is against CaSnO₃ or SnO₂, from the density at the nucleus by a straight line that is fitted to the measured shifts of 27 sites. How well it ranks similar crystals hasn't been tested.", "Spin–orbit coupling is left out, which can move the gradients at and beside In and Sn. In our tests it moved some heavy elements' by next to nothing, and Bi's in Bi₂Se₃ by over half.", "The remaining notes are on the crystal's structure and ground state.", "r²SCAN puts grey tin, the reference for Sn, about 0.1 eV per atom too far below white tin, the metal (against the real difference in Mehl et al., arXiv:2010.07168). So a metal's formation energy can be about 0.1 eV too high for each Sn atom, as our fit to measured intermetallics also finds, with a wide scatter. That changes its energy above the hull only where elemental Sn is a competing phase."], "structure": {"cell": {"a": 11.45, "b": 6.185, "c": 6.646, "beta": 121.02}, "sites": [["Cu", "8f", 0.0555, 0.1842, 0.4723], ["In", "8f", 0.2106, 0.1173, 0.2656], ["Sn", "4e", 0, 0.579, 0.25]], "relaxed_in": "r²SCAN", "starting_structure": "a calculated one from the Alexandria database"}, "values": {"sites": {"Sn": {"isomer_shift_mm_per_s": 2.5, "quadrupole_splitting_mm_per_s": -1.05, "Vzz_1e21_V_per_m2": 12.6, "asymmetry": 0.11, "Vzz_axis": "at 80° to its shortest bond (to Cu)"}}}, "ground_state": {"method": "r²SCAN", "program": "dft", "energy_above_hull_meV_per_atom": 98, "magnetic_order": "none"}, "notes_on_the_results": {"notes": ["By Löwdin's projections, Sn's valence shell holds 1.62 s and 2.52 p electrons, of which the p orbital along the axis of Vzz holds 0.72 electrons, and the two across it 0.90 each on average. These counts move charge from anions to cations, so they compare only between sites with like neighbours, and to about 0.03 electron. In our tests an imbalance of under 0.2 electron followed the gradient poorly. In a few test crystals an s electron was worth about +3.6 mm/s of shift, and a p electron −0.4."]}, "run_times": {"this_property": ["r²SCAN single point with electric field gradients, 2 runs (10 atoms): 16 s (1,024 k-points) and 44 s (1,944 k-points) on 16 vCPUs.", "r²SCAN single point (10 atoms, 448 k-points): 19 s on 16 vCPUs (AMD EPYC).", "Together these used 21 vCPU-minutes."]}}